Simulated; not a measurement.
{"formula": "GaBF4", "space_group": "I-42m", "property": "Bader charges", "method": {"name": "r²SCAN, with Bader's analysis of the density", "program": "our DFT code", "known_error": "In our tests on over 100 crystals, our DFT code's and VASP's mean charges of an element differed by 0.01 e in the median, and by about 0.3 e at most, in perchlorates, where our DFT code's match a calculation with all the electrons."}, "notes": ["A Bader charge is not an oxidation state: in a salt it's usually smaller, and in an alloy it also counts how the atoms share the space.", "Our own script averages the atoms' charges, and gives any maximum of the density on a bond between two like atoms of a non-metal or metalloid to those atoms.", "The remaining notes are on the crystal's structure and ground state.", "The gap of a halide in r²SCAN is typically 25 to 35% too narrow, by our tests."], "caution": "The crystal's structure or ground state is in some doubt; see the notes after the results.", "values": {"mean_charges_e": {"Ga": 0.95, "B": 2.52, "F": -0.87}, "mean_basin_volumes_Å3": {"Ga": 23.4, "B": 1.0, "F": 16.4}}, "structure": {"cell": {"a": 5.218, "c": 6.757}, "sites": [["Ga", "2a", 0, 0, 0], ["B", "2b", 0, 0, 0.5], ["F", "8i", 0.1544, 0.1544, 0.3787]], "relaxed_in": "r²SCAN", "starting_structure": "a calculated one, made by putting other elements into a structure from the Materials Project or the Crystallography Open Database and relaxing it with the learned potential PET-OMat"}, "ground_state": {"method": "r²SCAN", "program": "our DFT code", "energy_above_hull_meV_per_atom": 29, "magnetic_order": "none"}, "notes_on_the_results": {"notes": ["The basins leave out 2% of the cell, where the density is under 0.001 electrons per bohr³.", "The remaining notes are on the crystal's structure and ground state.", "Another structure of this formula, one built by analogy with a form of InBF₄, in space group Pnma, lies 18 meV per atom below the crystal."]}, "run_times": {"this_property": ["Our DFT code, r²SCAN single point with Bader charges (6 atoms, 432 k-points): 9 s on 4 vCPUs (AMD EPYC)."]}}